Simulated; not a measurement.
{"formula": "In3AlN4", "space_group": "Cm", "property": "point defect", "of": {"defect": "interstitial In"}, "method": {"name": "HSE06 supercell at one k-point, with the atoms held where r²SCAN left them after a search in PBEsol, and corrected for its size", "program": "VASP 6.6.1, with our DFT code for the band gap and the permittivities, and pydefect 0.10.1 for the correction", "known_error": "This sort of defect wasn't checked systematically, but donors' levels deeper than 0.1 eV were 0.3 eV from measured ones on average, and anion vacancies' 0.5 eV."}, "notes": ["Charges from +3 to +1 were calculated, in a supercell of 72 atoms whose images lie 10.3 Å apart. There, at one mean-value k-point, away from Γ, VASP relaxed six defect structures with PBEsol, and then, with r²SCAN, the best at each charge that the defect held. A relaxation stops, often at its first step in the second functional, once it is predicted to gain under 4 meV more in the first or 8 meV in the second, and that gain is counted. One that runs out of steps may have up to 50 meV left. The size correction (after Kumagai and Oba) uses a static permittivity of 11.2 to 12.2 by axis.", "Only its likeliest places were calculated, so a lower one may have been missed. Only the nearest neighbours are listed, so longer bonds may be left out.", "A shallow level's depth isn't the hybrid's own, since the model takes its mass and permittivity from the study in r²SCAN."], "caution": "Some of these results are doubtful; see the notes after them.", "values": {"host_band_gap_eV": 1.41, "stable_charges": [3, 2, 1, 0], "further_charges_may_be_stable": true, "transition_levels": [{"charges": "+3/+2", "above_valence_band_eV": 1.3, "below_conduction_band_eV": 0.11, "kind": "shallow donor"}, {"charges": "+2/+1", "above_valence_band_eV": 1.36, "below_conduction_band_eV": 0.05, "kind": "shallow donor"}, {"charges": "+1/0", "above_valence_band_eV": 1.4, "below_conduction_band_eV": 0.01, "kind": "shallow donor"}]}, "structure": {"cell": {"a": 12.596, "b": 3.421, "c": 5.952, "beta": 117.86}, "sites": [["In", "2a", 0, 0, 0], ["In", "2a", 0.2424, 0, 0.9055], ["In", "2a", 0.4867, 0, 0.4897], ["Al", "2a", 0.7442, 0, 0.4169], ["N", "2a", 0.1964, 0, 0.2227], ["N", "2a", 0.4326, 0, 0.0973], ["N", "2a", 0.6818, 0, 0.6555], ["N", "2a", 0.9157, 0, 0.5901]], "relaxed_in": "r²SCAN", "starting_structure": "an ordered model of a disordered alloy, made by putting other elements into a structure from the Materials Project or the Crystallography Open Database and relaxing it with the learned potential PET-OMat"}, "ground_state": {"method": "r²SCAN", "program": "our DFT code", "energy_above_hull_meV_per_atom": 69, "magnetic_order": "none"}, "notes_on_the_results": {"notes": ["VASP then ran HSE06 on two of the defect's structures and on the perfect cell, with the atoms held. Those are the states that were stable in r²SCAN or might become so, and the hybrid hasn't tested any other charge. The valence-band top is the perfect cell's highest level, moved by r²SCAN's step from its k-point to the true top, and the gap of 1.4 eV is HSE06's by our DFT code.", "As the Fermi level rises through the gap, the defect's charge goes from +3 to +2, then +1, then 0. (+3/+2) is shallow: no deeper state of its electron was found, and a hydrogen-like model with a calculated band mass of 0.13 free-electron masses binds it by roughly 0.11 eV. (+2/+1) is shallow: no deeper state of its electron was found, and a hydrogen-like model with a calculated band mass of 0.13 free-electron masses binds it by roughly 0.051 eV. (+1/0) is shallow: no supercell had that charge, and a hydrogen-like model with a calculated band mass of 0.13 free-electron masses binds it by roughly 0.013 eV. No negative state was found to be stable in the gap.", "Counting from the valence-band top, the study from r²SCAN's energies, in the same gap, has (+3/+2) shallow, about 0.11 eV from the conduction-band bottom by a hydrogen-like model; (+2/+1) shallow, about 0.051 eV from the conduction-band bottom by a hydrogen-like model; (+1/0) shallow, about 0.013 eV from the conduction-band bottom by a hydrogen-like model.", "At a charge of +3, it has 6 N at 2.17 to 2.37 Å, 2 Al at 2.48 Å and 1 In at 2.59 Å.", "No run was made at a charge of 0, so a deeper state there isn't ruled out. No run was made at a negative charge, since the search stops where PBEsol shows no level of the defect's own for more electrons, so such a state isn't ruled out.", "The remaining notes are on the crystal's structure and ground state.", "At its size, the gap in r²SCAN is typically 20 to 40% too narrow, by our tests, and can be under half the real one."]}, "run_times": {"this_property": ["Our DFT code, r²SCAN single point (8 atoms, 80 k-points): 5 s on 4 vCPUs (AMD EPYC).", "Our DFT code, HSE06 single point (8 atoms, 135 k-points): 39 s on 16 vCPUs (AMD EPYC).", "Our DFT code, r²SCAN single point with band energies (8 atoms, 225 k-points, bands at 4 k-points): 9 s on 4 vCPUs (AMD EPYC).", "Our DFT code, r²SCAN DFPT Γ-point phonons, permittivity and Born charges with their ground state (8 atoms, 384 k-points, 384-point k-mesh for the density and further k-points of its own for the field's response): 61 s on 16 vCPUs (AMD EPYC).", "pydefect, finite-size charge corrections, 11 runs: 2 to 3 s each on 4 vCPUs (Intel Xeon), summing to 24 s.", "Its runs, timed or not, include those on the perfect crystal, and the semilocal search for the defect's structures."]}}